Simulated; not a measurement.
{"formula": "PtGaSi", "space_group": "P4/nmm", "property": "relaxed structure and formation energy", "method": {"name": "r²SCAN", "program": "dft", "known_error": "On alloys and other crystals with few anions or none in our tests, it missed measured formation enthalpies by 0.05 eV per atom and volumes by 1.5% on average. Its competing phases and elements may have used any of our builds. Put on one zero, their energies agreed within 0.13 meV per atom in nine of ten, but about one magnetic run in fifty ended in another state."}, "notes": ["A learned potential took the relaxation's first steps, and DFT finished it. No distortion of lower symmetry was looked for, except any that an order of spins or orbitals brings, so the crystal may be unstable against one.", "The values with spin–orbit coupling rest on a further run, with no atom moved. All the others leave it out.", "The hull is built from a list of measured and predicted phases of these elements, in the same method. Most of those were relaxed by a learned potential and then loosely by DFT, which in a few left the potential's cell as it was.", "In our tests the cohesive energies of 22 transition metals missed by 0.4 eV per atom on average, and a compound carries its elements' errors in proportion.", "The states at the Fermi level are averaged over about 0.1 eV.", "The formation energy is relative to fcc Pt, α-Ga and diamond Si.", "Our list of phases has no other structure of this formula, so none was compared."], "structure": {"origin_choice": 2, "cell": {"a": 4.106, "c": 5.917}, "sites": [["Pt", "2c", 0.25, 0.25, 0.2768], ["Ga", "2a", 0.75, 0.25, 0], ["Si", "2b", 0.75, 0.25, 0.5]], "relaxed_in": "r²SCAN", "before_relaxation": {"source": "a calculated one from the Alexandria database", "space_group": "C2/m", "cell": {"a": 5.826, "b": 5.966, "c": 5.917, "beta": 92.83}, "sites": [["Pt", "4i", 0.2485, 0, 0.7226], ["Ga", "4g", 0, 0.2379, 0], ["Si", "4h", 0, 0.2638, 0.5]]}}, "values": {"formation_energy_eV_per_atom": -0.57, "energy_above_hull_meV_per_atom": 0, "cohesive_energy_eV_per_atom": 4.97, "band_gap_eV": 0.0, "states_at_fermi_level_per_eV_per_atom": 0.33, "unenhanced_sommerfeld_coefficient_mJ_per_K2_per_mol_of_atoms": 0.77, "density_g_per_cm3": 9.75, "volume_Å3_per_atom": 16.63, "magnetic_order": "none", "formation_energy_with_spin_orbit_eV_per_atom": -0.568, "band_gap_with_spin_orbit_eV": 0.0, "states_at_fermi_level_with_spin_orbit_per_eV_per_atom": 0.31, "dimensions_of_bonding": 3, "is_polar": false, "nearest_neighbours_Å": {"Pt–Si": 2.44, "Pt–Ga": 2.63}, "neighbours": {"Pt": "4 Si at 2.44 Å and 4 Ga at 2.63 Å", "Ga": "4 Pt at 2.63 Å, 4 Ga at 2.90 Å and 2 Si at 2.96 Å", "Si": "4 Pt at 2.44 Å, 4 Si at 2.90 Å and 2 Ga at 2.96 Å"}, "shortest_distances_of_other_pairs_Å": {"Pt–Pt": 3.93}, "lowest_mixture_of_other_formulas": [{"formula": "Pt3Ga2Si4", "space_group": "P-3m1", "share_of_atoms": 0.75, "formation_energy_eV_per_atom": -0.542, "structure_is_from": "our own calculations"}, {"formula": "PtGa2", "space_group": "Fm-3m", "share_of_atoms": 0.25, "formation_energy_eV_per_atom": -0.63, "structure_is_from": "the Materials Project"}], "energy_above_that_mixture_meV_per_atom": -5}, "notes_on_the_results": {"notes": ["The crystal's relaxation began in space group C2/m with 6 atoms in the primitive cell, and ended within 0.03 Å of the higher symmetry of space group P4/nmm.", "The relaxed crystal is itself among the listed phases, one from OQMD.", "No lower state came from starting with parallel spins."]}, "run_times": {"relaxation_and_ground_state": ["The learned potential PET-MAD, first guess at the structure, which DFT may not use (6 atoms): 14 s on 4 vCPUs (AMD EPYC).", "r²SCAN single point, 4 runs (6 atoms): from 5 s (288 k-points, light settings) to 9 s (288 k-points, spin-polarised, light settings) on 4 vCPUs (AMD EPYC), summing to 31 s.", "r²SCAN relaxation, 3 runs (6 atoms): from 11 s (405 k-points, 7 steps) to 16 s (864 k-points, 6 steps) on 16 vCPUs (AMD EPYC), summing to 39 s.", "r²SCAN single point with band energies (6 atoms, 500 k-points, bands at 573 k-points): 9 s on 16 vCPUs (AMD EPYC).", "r²SCAN single point with density of states (6 atoms, 196 k-points, 1,568-point k-mesh for the density of states): 7 s on 16 vCPUs (AMD EPYC).", "r²SCAN+SOC single point with density of states (6 atoms, 196 k-points, 1,568-point k-mesh for the density of states): 21 s on 16 vCPUs (AMD EPYC).", "Together these used 23 vCPU-minutes."]}}